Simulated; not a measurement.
{"formula": "Al5As3S3", "space_group": "Pmm2", "property": "elastic stiffness", "method": {"name": "r²SCAN, from the stresses under strains of about 1% with the atoms relaxed, at 0 K", "program": "dft", "known_error": "In our tests of r²SCAN on semiconductors and insulators without moments, the bulk modulus was typically 6% from the measured one (167 crystals), and the shear modulus 4%, mostly too high (57)."}, "notes": ["The constants are the independent ones, in Voigt's notation, with x along a and y in the plane of a and b.", "The first three moduli are a polycrystal's, as Hill's means of Reuss's and Voigt's bounds, and they give the sound speeds and the Debye temperature. The hydrostatic bulk modulus is a single crystal's, in the limit of zero pressure. The minimum conductivity is Cahill's estimate of what vibrations alone would carry in the same solid fully disordered, at high temperature, and isn't the crystal's.", "An elastically stable crystal can still have unstable vibrations.", "The remaining notes are on the crystal's structure and ground state.", "The gap in r²SCAN is typically 20 to 30% too narrow, by our tests."], "values": {"bulk_modulus_GPa": 52.1, "shear_modulus_GPa": 30.0, "young_modulus_GPa": 75.5, "poisson_ratio": 0.26, "elastically_stable": true, "elastic_constants_GPa": {"C11": 124, "C12": 12.5, "C13": 35.1, "C22": 112, "C23": 33.0, "C33": 75.8, "C44": 29.0, "C55": 43.0, "C66": 15.2}, "density_g_per_cm3": 3.01, "hydrostatic_bulk_modulus_GPa": 51.8, "bulk_modulus_bounds_GPa": [51.8, 52.5], "shear_modulus_bounds_GPa": [27.2, 32.8], "universal_anisotropy_index": 1.1, "bulk_over_shear_modulus": 1.74, "young_moduli_along_x_y_z_GPa": [107, 97.2, 58.0], "linear_compressibilities_along_x_y_z_per_TPa": [5.15, 5.95, 8.22], "longitudinal_sound_speed_km_per_s": 5.53, "transverse_sound_speed_km_per_s": 3.16, "mean_sound_speed_km_per_s": 3.51, "debye_temperature_K": 368, "minimum_lattice_thermal_conductivity_W_per_m_K": 0.82}, "structure": {"cell": {"a": 3.878, "b": 11.617, "c": 5.583}, "sites": [["Al", "1a", 0, 0, 0], ["Al", "2g", 0, 0.3462, 0.0311], ["Al", "2h", 0.5, 0.1755, 0.5045], ["As", "1c", 0.5, 0, 0.2621], ["As", "2g", 0, 0.178, 0.7641], ["S", "1b", 0, 0.5, 0.8066], ["S", "2h", 0.5, 0.3367, 0.2687]], "relaxed_in": "r²SCAN", "starting_structure": "a calculated one, made by putting other elements into a structure from the Materials Project or the Crystallography Open Database and relaxing it with the learned potential PET-OMat"}, "ground_state": {"method": "r²SCAN", "program": "dft", "energy_above_hull_meV_per_atom": 25, "magnetic_order": "none"}, "run_times": {"this_property": ["r²SCAN relaxation in a fixed cell for the elastic constants, 6 runs (11 atoms, 72 k-points): from 16 s (4 steps) to 22 s (5 steps) on 16 vCPUs (AMD EPYC), summing to 1.9 min.", "r²SCAN relaxation in a fixed cell for the elastic constants (11 atoms, 72 k-points, 3 steps): 18 s on 4 vCPUs (AMD EPYC).", "Together these used 31 vCPU-minutes."]}}